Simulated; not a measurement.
{"formula": "K2HgPo", "space_group": "Fm-3m", "property": "refractive index and optical absorption", "method": {"name": "r²SCAN+rVV10 by independent particles, moved to HSE06's gap, without excitons, local fields, phonons or spin–orbit coupling", "program": "dft", "known_error": "In our tests on 54 crystals with direct gaps over 1.2 eV, it missed the refractive index measured below the gap by 3% on average, while Abbe numbers were about a quarter too high, and absorption near the edge was often only half the measured."}, "notes": ["If p, d or f levels of Hg and Po form a band edge, spin–orbit coupling mixes them, which can brighten a weak or forbidden transition, though not one that parity forbids.", "The onsets share the error of HSE06's gap. We have no test against measurement on compounds of Po or At, and in our tests on 56 of Tl, Pb or Bi, HSE06 without spin–orbit coupling missed the measured gap by 0.5 eV on average, and was usually too wide.", "The remaining notes are on the crystal's structure and ground state.", "Nearly all the compounds of Po from which the hull is built are copies of like elements' compounds, so a missing competing phase is likelier than usual.", "Without spin–orbit coupling, the gap in r²SCAN+rVV10 of a compound of Pb, Bi or Po can be far wider than the real one, as it is in PbTe and Bi₂Te₃.", "With spin–orbit coupling a gap in r²SCAN+rVV10 is usually too narrow, so it needn't be nearer the real one than the gap without."], "caution": "Some of these results are doubtful; see the notes after them.", "values": {"refractive_index_at_long_wavelengths": 2.65, "electronic_permittivity": 7.02, "refractive_index_at_589_nm": 3.41, "abbe_number": null, "onset_of_direct_absorption_at_1_per_μm_eV": 2.15, "onset_above_band_gap_eV": 0.14, "onset_of_direct_absorption_at_10_per_μm_eV": 2.45, "direct_absorption_at_589_nm_per_μm": 0.68, "efficiency_of_an_ideal_solar_cell_0.5_μm_thick_by_direct_absorption_percent": 19.0}, "structure": {"cell": {"a": 8.321}, "sites": [["K", "8c", 0.25, 0.25, 0.25], ["Hg", "4a", 0, 0, 0], ["Po", "4b", 0.5, 0.5, 0.5]], "relaxed_in": "r²SCAN+rVV10", "starting_structure": "a guess, made by putting other elements into another crystal's structure, with its cell estimated from like compounds, by learned potentials and a fit to DFT's volumes"}, "ground_state": {"method": "r²SCAN+rVV10", "program": "dft", "energy_above_hull_meV_per_atom": 0, "magnetic_order": "none"}, "notes_on_the_results": {"notes": ["Every transition is moved up by 0.17 eV, which makes the least direct gap 2.01 eV, as in HSE06. That is also its band gap.", "The transition across r²SCAN+rVV10's least direct gap, at L, is weak: its Kane energy 2|p|²/m is 0.36 eV, as a mean over polarisations. The first transition at that point whose mean Kane energy is 1 eV or more lies 0.51 eV higher.", "Up to 9 eV, the mean ε₂, smoothed by 0.1 eV, has peaks of 20 at 3.0 eV and 4.7 at 6.8 eV.", "Light of 589 nm lies above the direct gap, so the index there is the real part of a complex one, which we haven't tested and which can change fast with the wavelength. The index rises by 1.2931 from 656 to 486 nm, for an Abbe number of 1.9, which doesn't count, since the crystal absorbs at or near those wavelengths.", "Sunlight (AM1.5G) offers 14.3 mA/cm² above the band gap of 2.01 eV, of which a film 500 nm thick on a mirror, with no reflection at its front, absorbs 12.1. With only the radiative loss of a perfect absorber with that gap, a film's efficiency would be 19.0%.", "Spin–orbit coupling, which is left out, narrows the least direct gap by 0.55 eV, and may move the onsets by as much. The absorption at 589 nm could then be much stronger. A solar cell's efficiency could be far from this one."]}, "run_times": {"this_property": ["HSE06 single point (4 atoms, 4×4×4 k-mesh): 9 s on 16 vCPUs (Intel Xeon).", "r²SCAN+rVV10 single point with independent-particle optics, 2 runs (4 atoms, 5×5×5 k-mesh): 11 s (1 k-point for the optics, 9 empty bands) and 19 s (26 empty bands, k·p interpolation between the k-points) on 4 vCPUs (Intel Xeon).", "Together these used 4.4 vCPU-minutes."]}}